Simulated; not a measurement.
{"subject": "Segregation of Mo in place of Ir to the Σ5 (310)[001] symmetric tilt boundary of IrAl (CsCl type)", "series": ["Guests in place of Ir at the Σ5 (310)[001] symmetric tilt boundary of IrAl (CsCl type), in which the guest changes", "Mo in place of Ir at the grain boundaries of IrAl (CsCl type), in which the boundary changes"], "method": "Plane-wave PAW r²SCAN, at a cutoff of 570 eV, with no spin–orbit coupling, zero-point energy or entropy. The periodic cell has 156 sites and one guest for every 0.85 nm² of the boundary, 9.0 Å from its images. Its size is fixed, and its second boundary, whose atoms are held, is 12.8 Å away. The learned potential PET-MAD proposed forms at the boundary from 31 starts. r²SCAN relaxed 6 of those forms, mostly the likeliest to be lowest. The perfect crystal, in a cell of 128 sites, was searched likewise. Throughout, the perfect crystal included, the guest replaces one Ir atom. It may prefer another sort of site, which isn't compared here. A guest beside a vacancy wasn't tried, and a large one may lie lower there. Relaxations ran to 0.015 eV/Å, looser than the program's default, on 4 k-points with a Gaussian smearing of 0.25 eV. Each energy is a single point on 26 k-points, at a smearing of 0.15 eV, with a search for lower electronic states, extrapolated to no smearing. In those the program solves a few k-points and interpolates to the rest, which isn't its default, and the search's trials take a coarser mesh. The other cells' meshes are about as dense. The other methods are such single points on r²SCAN's lowest structures, scaled to their own volume of IrAl: PBEsol (330 eV, lengths × 0.9984) and RPBE (330 eV, lengths × 1.0128). Neighbours are an element's atoms up to 1.25 times as far as its nearest. A Bader charge is left out where the program warned that the basins are ill-defined. A segregation energy is a form's energy less that of the guest's lowest form in the perfect crystal, so a negative one means that the boundary binds it. The perfect crystal's lowest form was also relaxed in r²SCAN in a cell of 432 sites. That changes its lowest energy by -0.12 eV in r²SCAN, and the segregation energies count from there. PBEsol and RPBE take r²SCAN's change. Whether the guest would dissolve or precipitate isn't tested.", "known_errors": "In our tests on 6 cases in conducting compounds, twice the area moved the lowest segregation energy by 0.03 eV on average (3% of the mean size, and at most 0.05 eV), and the change in the work of separation by 0.02 eV on average (2% of the mean size, and at most 0.03 eV). Harder searches on other potentials found a form over 0.05 eV lower, in the bulk or at the boundary, in 1 of 20 random cases, and on the faces in 1 of 20. The wider cells were of NiAl, RuAl and TiN, the searches were in those, ZrN and TaN, and neither had a silicide or an antisite. Perfect IrAl is barely stable against vacancies, and in r²SCAN slightly unstable. ", "lab_check": "Too few measurements could be compared to pass or fail our segregation energies in conducting compounds. Against the only one, a loosely measured free energy in NiAl, r²SCAN bound the guest too strongly, by 438% of the measured size.", "clean_boundary": {"method": "r²SCAN", "crystal": "CsCl type", "sigma": 5, "disorientation_deg": 36.87, "energy_J_m2": 1.369, "excess_volume_A": 0.5, "work_of_separation_J_m2": 3.67, "roomiest_hole_radius_A": 2.25, "roomiest_hole_radius_in_the_bulk_A": 1.67, "repeat_in_coincidence_cells": 1, "found_by": "A search of 1,011 trials on interatomic potentials, ranked by the learned PET-MAD, varied the grains' slide, the boundary's number of atoms and its repeat, at the crystal's composition. r²SCAN relaxed the lowest candidates, and this is the lowest of those that ended soundly, or the simplest that ties with it."}, "in_the_perfect_crystal": [{"form": "in place of Ir", "r²SCAN": {"site_without_the_guest": {"neighbours": "8 Al at a mean 2.59 Å and 6 Ir at a mean 2.99 Å", "Voronoi_volume_A3": 13.4}, "guest_to_neighbours_A": {"Al": [2.56, 2.56, 2.56, 2.56, 2.56, 2.56, 2.56, 2.56], "Ir": [3.04, 3.04, 3.04, 3.05, 3.05, 3.05]}, "guest_Voronoi_volume_A3": 13.2, "largest_move_of_the_host_A": 0.05, "guest_Bader_charge_e": -1.85, "guest_Hirshfeld_moment_muB": 0.0}, "PBEsol": {"guest_Hirshfeld_moment_muB": 0.0}, "RPBE": {"guest_Hirshfeld_moment_muB": 0.0}}], "at_the_boundary": [{"form": "in place of Ir, on the plane (the roomiest site)", "such_places_per_nm2": 3.53, "r²SCAN": {"site_without_the_guest": {"neighbours": "8 Al at a mean 2.67 Å and 6 Ir at a mean 3.16 Å", "Voronoi_volume_A3": 15.3}, "guest_off_that_site_A": 0.32, "guest_to_neighbours_A": {"Al": [2.68, 2.68, 2.68, 2.68, 2.82, 2.82, 2.82, 2.82], "Ir": [2.95, 2.95, 3.03, 3.03, 3.28, 3.28]}, "guest_Voronoi_volume_A3": 16.0, "largest_move_of_the_host_A": 0.1, "guest_Hirshfeld_moment_muB": 0.5, "segregation_energy_eV": -0.03}, "PBEsol": {"guest_Hirshfeld_moment_muB": 0.0}, "RPBE": {"guest_Hirshfeld_moment_muB": 0.11}}, {"form": "in place of Ir, 1.3 Å from the plane", "such_places_per_nm2": 7.06, "r²SCAN": {"site_without_the_guest": {"neighbours": "6 Al at a mean 2.58 Å and 5 Ir at a mean 2.88 Å", "Voronoi_volume_A3": 14.6}, "guest_to_neighbours_A": {"Ir": [2.37, 2.94], "Al": [2.61, 2.62, 2.7, 2.71, 2.72, 2.73]}, "guest_Voronoi_volume_A3": 15.5, "largest_move_of_the_host_A": 0.12, "guest_Bader_charge_e": -0.28, "guest_Hirshfeld_moment_muB": 0.0, "segregation_energy_eV": 0.7}}, {"form": "in place of Ir, 3.1 Å from the plane (the tightest site)", "such_places_per_nm2": 7.06, "r²SCAN": {"site_without_the_guest": {"neighbours": "8 Al at a mean 2.60 Å and 6 Ir at a mean 3.02 Å", "Voronoi_volume_A3": 13.6}, "guest_to_neighbours_A": {"Al": [2.51, 2.51, 2.57, 2.57, 2.62, 2.62, 2.62, 2.62], "Ir": [2.97, 3.02, 3.02, 3.06, 3.11, 3.22]}, "guest_Voronoi_volume_A3": 13.5, "largest_move_of_the_host_A": 0.07, "guest_Bader_charge_e": -1.71, "guest_Hirshfeld_moment_muB": 0.0, "segregation_energy_eV": 0.88}}, {"form": "in place of Ir, 2.1 Å from the plane", "such_places_per_nm2": 7.06, "r²SCAN": {"site_without_the_guest": {"neighbours": "8 Al at a mean 2.62 Å and 5 Ir at a mean 2.99 Å", "Voronoi_volume_A3": 14.1}, "guest_to_neighbours_A": {"Al": [2.56, 2.56, 2.67, 2.67, 2.68, 2.68, 2.69, 2.69], "Ir": [2.9, 3.03, 3.03, 3.14, 3.21]}, "guest_Voronoi_volume_A3": 14.8, "largest_move_of_the_host_A": 0.12, "guest_Bader_charge_e": -1.33, "guest_Hirshfeld_moment_muB": 0.0, "segregation_energy_eV": 0.98}}], "lowest_form": {"segregation_energy_eV": {"r²SCAN": -0.03, "PBEsol": 0.01, "RPBE": 0.03}, "agreement": "In r²SCAN, PBEsol and RPBE the value is within 0.05 eV of zero."}, "cohesion": {"method": "The cell is parted at the weakest cut that was found for the clean boundary (others may be as weak) by 13 Å of vacuum, with a dipole correction, and relaxed. The change in the work of separation is the guest's energy on the faces less that in its lowest form at the boundary (Rice and Wang's measure), so a positive one strengthens it and a negative one embrittles it. This is ideal brittle parting, with no plasticity, and it matters only as far as the guest gathers there. r²SCAN relaxed 4 of the potential's forms on the faces.", "lab_check": "Too few measurements could be compared to pass or fail our changes to cohesion in conducting compounds. r²SCAN had the right sign for 0 of 2 guests that mechanical tests find to strengthen NiAl's boundaries, or for 2 of 2 with the guest left where the cut finds it. No other compound was checked.", "with_the_guest_in_its_lowest_form_on_or_just_under_either_face": {"form": "in place of Ir, 1.6 Å beneath the outermost plane of a face that ends in Al, though open to the vacuum", "r²SCAN": {"site_without_the_guest": {"neighbours": "6 Al at a mean 2.53 Å and 5 Ir at a mean 3.00 Å"}, "guest_off_that_site_A": 0.45, "guest_to_neighbours_A": {"Ir": [2.55, 2.98, 2.99], "Al": [2.6, 2.6, 2.67, 2.67, 2.93, 2.93]}, "largest_move_of_the_host_A": 0.11, "guest_Bader_charge_e": -0.12, "guest_Hirshfeld_moment_muB": 0.51, "change_in_work_function_eV": -0.06, "segregation_energy_eV": 0.58}, "PBEsol": {"guest_Hirshfeld_moment_muB": 0.0}, "RPBE": {"guest_Hirshfeld_moment_muB": 0.0}, "change_in_work_of_separation_eV_per_guest": {"r²SCAN": 0.61, "PBEsol": 0.56, "RPBE": 0.57}, "at_this_coverage": {"r²SCAN": {"J_m2": 0.11, "percent_of_the_clean_work": 3.1}}, "agreement": "The methods agree on the sign. In r²SCAN, PBEsol and RPBE it raises the work of separation of the boundary. They span 0.05 eV, or 8% of the largest."}, "with_the_guest_left_where_that_cut_finds_it": {"form": "in place of Ir, 0.6 Å beneath the outermost plane of a face that ends in Al, though open to the vacuum", "r²SCAN": {"site_without_the_guest": {"neighbours": "6 Al at a mean 2.53 Å and 4 Ir at a mean 2.97 Å"}, "guest_to_neighbours_A": {"Al": [2.66, 2.66, 2.69, 2.69, 2.72, 2.72], "Ir": [2.93, 2.93, 2.97, 3.08]}, "largest_move_of_the_host_A": 0.17, "guest_Bader_charge_e": -0.21, "guest_Hirshfeld_moment_muB": 2.13, "change_in_work_function_eV": -0.07, "segregation_energy_eV": 1.07}, "PBEsol": {"guest_Hirshfeld_moment_muB": 1.16}, "RPBE": {"guest_Hirshfeld_moment_muB": 1.66}, "change_in_work_of_separation_eV_per_guest": {"r²SCAN": 1.1, "PBEsol": 1.26, "RPBE": 1.16}, "at_this_coverage": {"r²SCAN": {"J_m2": 0.21, "percent_of_the_clean_work": 5.6}}, "agreement": "The methods agree on the sign. In r²SCAN, PBEsol and RPBE it raises the work of this parting, which isn't the easiest. They span 0.16 eV, or 13% of the largest."}}, "structure": {"about": "The lowest form at the boundary, relaxed in r²SCAN, in Å, from the guest outwards. The boundary is normal to z.", "cell": [[8.981, 0.0, 0.0], [0.0, 9.467, 0.0], [0.0, 0.0, 25.613]], "atoms": "Mo 0.00 0.00 0.00; Al 1.55 0.77 -2.05; Al -1.54 0.77 -2.05; Al 1.55 0.77 2.04; Al -1.55 0.77 2.05; Al 1.48 -2.02 1.29; Al -1.48 -2.02 1.29; Al 1.48 -2.03 -1.29; Al -1.48 -2.03 -1.29; Ir 0.00 2.63 -1.32; Ir 0.00 2.64 1.32; Ir -3.01 -0.30 0.00; Ir 3.02 -0.30 0.00; Ir 0.00 -1.10 3.09; Ir 0.00 -1.10 -3.09; Ir -2.99 2.71 -1.29; Ir 3.00 2.72 -1.29; Ir -2.99 2.72 1.29; Ir 3.00 2.72 1.29; Ir 0.00 1.68 -4.08; Ir 0.00 1.68 4.08; Ir 3.00 -1.11 3.10; Ir -3.00 -1.11 3.10; Ir 3.00 -1.12 -3.10; Ir -3.00 -1.12 -3.10; Ir 0.00 -3.96 2.07; Ir 0.00 -3.96 -2.07; Al -1.44 4.52 0.00; Al 1.44 4.52 0.00; Al -4.49 0.78 1.95; Al -1.49 3.59 -3.07; Al -4.49 0.77 -1.95; Al 1.49 3.59 -3.07; Al -1.49 3.59 3.08; Al 1.49 3.59 3.08; Al -4.49 -2.05 -1.29; Al 4.49 -2.05 1.30; Al -1.49 -0.20 -4.99; Al 1.50 -0.20 -4.99; Al 1.49 -0.20 4.99; Al -1.50 -0.20 4.99; Al 1.49 -3.06 3.99; Al -1.49 -3.06 3.99; Al 1.49 -3.07 -3.99; Al -1.49 -3.07 -3.99; Ir -3.00 1.67 -4.06; Ir 3.00 1.67 -4.06; Ir -3.00 1.68 4.06; Ir 3.00 1.68 4.06; Ir 2.99 -3.96 2.08; Ir -2.99 -3.96 2.08; Ir -2.99 -3.96 -2.08; Ir 2.99 -3.96 -2.08; Ir 0.00 -2.12 -5.91; Ir 0.00 -2.11 5.91; Al -4.49 4.57 0.00; Al -4.49 3.59 -3.08; Al 4.49 3.59 3.08; Al -1.50 2.60 -5.93; Al 1.50 2.60 -5.93; Al 1.50 2.61 5.93; Al -1.50 2.61 5.93; Al 4.49 -0.20 -4.99; Al 4.49 -0.19 4.99; Ir 0.00 4.52 -5.00; Ir 0.00 4.52 5.00; Al 4.49 -3.08 3.99; Al 4.49 -3.08 -3.99; Ir 0.00 0.70 -6.92; Ir 0.00 0.71 6.92; Ir 2.99 -2.12 5.91; Ir 2.99 -2.12 -5.91; Ir -2.99 -2.12 -5.91; Ir -3.00 -2.12 5.91; Ir -2.99 4.52 -4.99; Ir 2.99 4.52 -5.00; Ir -2.99 4.52 5.00; Ir 2.99 4.52 5.00; Ir 2.99 0.70 -6.91; Ir 2.99 0.70 6.91; Ir -2.99 0.70 -6.91; Ir -2.99 0.70 6.91; Al 4.49 2.61 -5.93; Al 4.49 2.61 5.93; Al 1.49 -1.22 7.82; Al -1.50 -1.22 7.82; Al 1.50 -1.22 -7.82; Al -1.50 -1.22 -7.82; Al 1.50 -4.01 6.89; Al 1.50 -4.01 -6.89; Al -1.50 -4.01 6.89; Al -1.50 -4.01 -6.89; Ir 0.00 3.54 -7.82; Ir 0.00 3.54 7.82; Ir 2.99 3.54 -7.82; Ir 2.99 3.54 7.82; Ir -2.99 3.54 -7.82; Ir -2.99 3.54 7.82; Al 1.50 1.65 -8.81; Al -1.50 1.65 -8.81; Al 1.50 1.66 8.81; Al -1.50 1.66 8.81; Al 4.49 -1.22 7.82; Al 4.49 -1.22 -7.82; Al 4.49 -4.01 6.89; Al 4.49 -4.01 -6.89; Ir 0.00 -3.08 -8.76; Ir 0.00 -3.08 8.76; Ir 0.00 -0.31 9.73; Ir 0.00 -0.31 -9.73; Ir 2.99 -3.08 8.76; Ir 2.99 -3.08 -8.76; Ir -2.99 -3.08 -8.76; Ir -3.00 -3.08 8.76; Al 4.49 1.65 -8.81; Al 4.49 1.66 8.81; Ir 2.99 -0.31 9.73; Ir 2.99 -0.31 -9.73; Ir -3.00 -0.31 9.73; Ir -2.99 -0.31 -9.73; Al 1.50 4.47 9.72; Al 1.50 4.47 -9.72; Al -1.50 4.47 9.72; Al -1.50 4.47 -9.72; Ir 0.00 2.56 -10.72; Ir 0.00 2.56 10.72; Al 1.50 -2.20 -10.85; Al 1.50 -2.20 10.85; Al -1.50 -2.20 -10.85; Al -1.50 -2.20 10.85; Ir 2.99 2.56 10.72; Ir 2.99 2.56 -10.72; Ir -2.99 2.56 -10.72; Ir -2.99 2.56 10.72; Al 4.49 4.47 9.72; Al 4.49 4.47 -9.72; Al 1.50 0.65 11.51; Al -1.50 0.65 11.51; Al 1.50 0.65 -11.51; Al -1.50 0.65 -11.51; Al 4.49 -2.20 -10.85; Al 4.49 -2.20 10.85; Ir 0.00 -4.13 -11.52; Ir 0.00 -4.13 11.52; Al 4.49 0.65 11.51; Al 4.49 0.65 -11.51; Ir 2.99 -4.13 -11.52; Ir 2.99 -4.13 11.52; Ir -2.99 -4.13 -11.52; Ir -2.99 -4.13 11.52; Ir 0.00 -1.09 12.81; Ir 2.99 -1.09 12.81; Ir -2.99 -1.09 12.81; Al 1.50 3.48 12.81; Al -1.50 3.48 12.81; Al 4.49 3.48 12.81"}, "run_times": ["relaxations with the learned potential PET-MAD, which propose the guest's sites, 3 runs (128 to 156 atoms): 59 to 154 s each on 16 vCPUs (AMD EPYC).", "r²SCAN relaxation, 11 runs (128 to 156 atoms): 85 to 505 s each on 8 vCPUs (AMD EPYC, Intel Xeon).", "r²SCAN single point, with a search for lower electronic states, in the DFT code, 3 runs (128 to 156 atoms): 34 to 68 s each on one H200.", "r²SCAN single point, with a search for lower electronic states, in the DFT code, 5 runs (128 to 156 atoms): 295 to 1,203 s each on 16 vCPUs (AMD EPYC, Intel Xeon).", "PBEsol stresses of the perfect crystal, for its lattice, in the DFT code (2 atoms): 8 s on 16 vCPUs (AMD EPYC).", "PBEsol single point, with a search for lower electronic states, in the DFT code, 3 runs (128 to 156 atoms): 74 to 477 s each on 16 vCPUs (AMD EPYC, AMD EPYC 9755, Intel Xeon).", "PBEsol single point, with a search for lower electronic states, in the DFT code (128 atoms): 16 s on one H200.", "RPBE stresses of the perfect crystal, for its lattice, in the DFT code (2 atoms): 8 s on 16 vCPUs (AMD EPYC).", "RPBE single point, with a search for lower electronic states, in the DFT code, 3 runs (128 to 156 atoms): 136 to 800 s each on 16 vCPUs (AMD EPYC).", "RPBE single point, with a search for lower electronic states, in the DFT code, 2 runs (128 to 156 atoms): 29 s each on one H200.", "r²SCAN single point, with a search for lower electronic states, in the DFT code, in which at least one calculation stopped for want of memory (156 atoms): 927 s on 16 vCPUs (AMD EPYC).", "r²SCAN single point, with a search for lower electronic states, in the DFT code, 8 runs (128 to 432 atoms): 40 to 151 s each on one H100.", "r²SCAN relaxation, 4 runs (156 atoms): 204 to 513 s each on 16 vCPUs (AMD EPYC, AMD EPYC 9755, Intel Xeon).", "r²SCAN relaxation, 4 runs (156 to 432 atoms): 16 to 32 s each on one H100.", "PBEsol single point, with a search for lower electronic states, in the DFT code, 3 runs (156 atoms): 28 to 35 s each on one H100.", "RPBE single point, with a search for lower electronic states, in the DFT code, 2 runs (156 atoms): 26 to 28 s each on one H100."]}